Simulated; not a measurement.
{"material": "Lu₅Si₃ on AlN(000-1)", "family": "contacts to nitride semiconductors", "design": {"semiconductor": "AlN", "face": "(000-1)", "contact": "Lu5Si3"}, "name": "Lu₅Si₃ on AlN(000-1)", "semiconductor": "AlN", "semiconductor_face": "(000-1)", "contact": "Lu5Si3", "contact_structure": "relaxed from COD 7222809", "contact_space_group": "P6_3/mcm", "spin": "none, so any magnetic order is left out", "terminating_element": null, "segregated_element": null, "method": "Periodic cells of alternating semiconductor and contact, each with two interfaces and its own orientation of the contact, which takes the strain. The learned potential PET-MAD chose each cell's endings and arrangement. Our DFT code then relaxed all but the semiconductor's middle in r²SCAN (PAW, 480 eV). A barrier joins r²SCAN's Fermi level to the bulk's HSE06 band edges through the electrostatic potential in that middle, with spin–orbit coupling in the valence edge. It is the named face's, and the interface energy is the mean of that face's and the opposite one's. The interface energy is against the bulk semiconductor and the strained contact, whose strain energy is the learned potential's, at the chemical potentials given, which are in the middle of any range that is left free, and against the pure element for any added atoms. That with no reservoir has each cell at the potentials that favour it least, of those that the two crystals allow. A relaxation has settled once its forces are under 0.12 eV/Å and the next step promises under 0.03 eV, or once they are under 0.35 eV/Å and two steps have gained under 0.03 eV.", "check_against_measurements": {"summary": "This method failed its comparison with measurements on such contacts. Against published electron barriers of 13 contacts on GaN and AlN, it was 1.16 eV off (root mean square), though studies of n-type and p-type layers differ by more than that among themselves. Within one study, the difference between two contacts was 1.00 eV off, which is worse than the 0.42 eV of predicting none. AlGaN₂, BN, most compounds and interface energies are unchecked. That comparison came before the search was made to favour stoichiometric faces, and a rerun of most of its cases was still worse than predicting none. The calculated gaps of GaN and AlN are 3.15 and 5.61 eV, against a measured 3.43 (Liu et al., MRS Proceedings) and 6.02 (Physical Review B 82, 075208, 2010). So these values are this method's, and aren't known to be a real contact's.", "properties": {}}, "known_limit": "Where our DFT code holds a lanthanide's 4f shell in the core, it uses pslibrary's PAW files with an added f projector. That projector was set by agreement with VASP, so a repeat in VASP isn't wholly independent.", "notes": ["on this polar face the barrier is rough, as the potential's slope in the semiconductor's middle is followed in a straight line to the face", "the 4f electrons of Lu are held in the core, as for a trivalent atom", "every interface is clean and at 0 K; the search lets the outer 3 to 4 Å of each crystal mix, which for a reactive metal can take up most or all of the contact, as that may be only 11 Å thick", "the search is short and can miss the lowest arrangement, and the barriers have no image lowering or band bending", "the k-mesh is shifted to leave out the zone's centre, so states at a band's very edge aren't sampled; a negative barrier means that the Fermi level lies in the band, and its size is rough", "VASP supplied the band edges' small steps from the k-mesh to the true extrema, and the spin–orbit shift", "in choosing the cells, any more or less N than a stoichiometric face has was priced at whichever end of the semiconductor's range of chemical potentials favours it least", "the search could add or remove outer atoms, so the element that meets the contact needn't be the one that usually ends this face"], "caution": "Some of these results are doubtful; see the notes after them.", "electron_barrier_eV": 2.26, "hole_barrier_eV": 3.35, "hse06_band_gap_eV": 5.61, "interface_energy_J_per_m2": 1.56, "interface_energy_with_no_reservoir_J_per_m2": 1.56, "values_are": "means over the cells", "cells_without_a_result": 0, "barrier_standard_error_eV": 0.27, "barrier_standard_error_is": "from the 0.27 eV by which such a contact's cells usually scatter", "chemical_potentials_against_the_elements_eV": {"Al": -1.63, "N": -1.63, "Lu": -0.64, "Si": -1.06}, "cells": [{"contact_face": "(0001)", "contact_strains_percent": [0.3, 0.3], "area_angstrom2": 58.5, "formula": "Al63Lu30N63Si18", "electron_barrier_eV": 2.26, "hole_barrier_eV": 3.35, "interface_energy_J_per_m2": 1.56, "rough_electron_barrier_at_the_opposite_face_eV": 2.12, "k_mesh": [4, 4, 1], "largest_force_eV_per_angstrom": 0.116, "relaxation_settled": true, "thickest_mixed_layer_angstrom": 2.5, "contact_atoms": 48, "contact_atoms_over_3.6_angstrom_from_the_semiconductors": 32, "structure_from_the_learned_potential": {"lattice_angstrom": [[6.212, 5.38, 0.0], [-7.765, 2.69, 0.0], [0.831, 1.325, 41.373]], "species": ["Si", "Si", "Si", "Lu", "Lu", "Lu", "Lu", "Lu", "Al", "Lu", "Lu", "Si", "Si", "Si", "Lu", "Al", "Al", "Al", "Al", "Al", "Al", "N", "N", "N", "N", "N", "N", "N", "Al", "Al", "Al", "Al", "Al", "Al", "Al", "N", "N", "N", "N", "N", "N", "N", "Al", "Al", "Al", "Al", "Al", "Al", "Al", "N", "N", "N", "N", "N", "N", "N", "Al", "Al", "Al", "Al", "Al", "Al", "Al", "N", "N", "N", "N", "N", "N", "N", "Al", "Al", "Al", "Al", "Al", "Al", "Al", "N", "N", "N", "N", "N", "N", "N", "Al", "Al", "Al", "Al", "Al", "Al", "Al", "N", "N", "N", "N", "N", "N", "N", "Al", "Al", "Al", "Al", "Al", "Al", "Al", "N", "N", "N", "N", "N", "N", "N", "Al", "Al", "Al", "Al", "Al", "Al", "Al", "N", "N", "N", "N", "N", "N", "N", "Al", "Al", "Al", "Al", "Al", "Al", "Al", "N", "N", "N", "N", "N", "N", "N", "Lu", "Lu", "Lu", "Lu", "Si", "Si", "Si", "Lu", "Lu", "Lu", "Lu", "Si", "Lu", "Lu", "Si", "Si", "Lu", "Lu", "Si", "Lu", "Lu", "Lu", "Si", "Si", "Lu", "Lu", "Lu", "Si", "Lu", "Lu", "Si", "Si", "Lu", "Lu"], "cartesian_positions_angstrom": [[0.193, 6.419, -15.595], [-1.913, 2.548, -15.518], [2.483, 2.659, -15.488], [2.978, 5.43, -15.609], [0.252, 0.763, -15.62], [-2.479, 5.454, -15.59], [0.195, 4.005, -13.865], [-4.45, 2.87, -13.835], [-1.255, 6.978, -13.154], [-1.612, 1.274, -12.805], [3.352, 3.374, -12.768], [2.059, 5.743, -12.713], [1.116, 1.476, -12.705], [-2.281, 4.274, -12.462], [-0.024, 5.398, -10.691], [-7.74, 2.703, -10.355], [3.078, 5.392, -10.323], [1.494, 2.582, -10.274], [-4.624, 2.697, -10.074], [-3.049, 5.337, -10.169], [-1.596, 2.788, -10.157], [3.082, 3.544, -9.853], [-1.556, 0.939, -9.854], [0.018, 3.495, -9.647], [-6.203, 3.533, -9.62], [1.638, 6.315, -9.613], [-1.641, 6.374, -9.613], [-3.128, 3.599, -9.52], [-1.55, 0.896, -7.788], [3.107, 3.579, -7.78], [0.01, 3.59, -7.747], [1.549, 6.267, -7.728], [-1.55, 6.298, -7.738], [-6.22, 3.579, -7.701], [-3.113, 3.585, -7.631], [3.122, 5.366, -7.226], [1.57, 2.696, -7.194], [-1.541, 2.672, -7.186], [-3.113, 5.398, -7.177], [-0.007, 5.377, -7.176], [-0.018, 0.019, -7.174], [-4.672, 2.677, -7.143], [-4.665, 2.682, -5.238], [-3.107, 5.392, -5.255], [-1.544, 2.68, -5.258], [-0.002, 5.377, -5.261], [-0.008, 0.006, -5.258], [1.56, 2.694, -5.264], [3.112, 5.375, -5.276], [-6.216, 3.59, -4.692], [3.105, 3.59, -4.691], [-3.102, 3.588, -4.704], [-1.551, 6.28, -4.692], [-1.56, 0.894, -4.689], [0.002, 3.583, -4.695], [1.557, 6.265, -4.695], [-6.212, 3.586, -2.781], [3.106, 3.586, -2.781], [-3.106, 3.586, -2.781], [-1.553, 6.276, -2.781], [-1.553, 0.897, -2.781], [0.0, 3.586, -2.781], [1.553, 6.276, -2.781], [-4.659, 2.69, -2.193], [-3.106, 5.38, -2.193], [-1.553, 2.69, -2.193], [0.0, 5.38, -2.193], [0.0, 0.0, -2.193], [1.553, 2.69, -2.193], [3.106, 5.38, -2.193], [-4.659, 2.69, -0.294], [-3.106, 5.38, -0.294], [-1.553, 2.69, -0.294], [0.0, 5.38, -0.294], [0.0, 0.0, -0.294], [1.553, 2.69, -0.294], [3.106, 5.38, -0.294], [-6.212, 3.586, 0.294], [3.106, 3.586, 0.294], [-3.106, 3.586, 0.294], [-1.553, 6.276, 0.294], [-1.553, 0.897, 0.294], [0.0, 3.586, 0.294], [1.553, 6.276, 0.294], [-6.212, 3.586, 2.193], [3.106, 3.586, 2.193], [-3.106, 3.586, 2.193], [-1.553, 6.276, 2.193], [-1.553, 0.897, 2.193], [0.0, 3.586, 2.193], [1.553, 6.276, 2.193], [-4.659, 2.69, 2.781], [-3.106, 5.38, 2.781], [-1.553, 2.69, 2.781], [0.0, 5.38, 2.781], [0.0, 0.0, 2.781], [1.553, 2.69, 2.781], [3.106, 5.38, 2.781], [-4.656, 2.688, 4.673], [-3.104, 5.378, 4.668], [-1.555, 2.691, 4.674], [-0.002, 5.383, 4.673], [-0.002, 0.004, 4.668], [1.551, 2.687, 4.682], [3.115, 5.379, 4.67], [-6.214, 3.573, 5.279], [3.114, 3.586, 5.272], [-3.106, 3.589, 5.29], [-1.56, 6.286, 5.28], [-1.549, 0.9, 5.295], [-0.009, 3.591, 5.276], [1.561, 6.27, 5.27], [1.569, 6.262, 7.146], [3.118, 3.58, 7.15], [-0.02, 3.596, 7.16], [-1.568, 6.31, 7.161], [-6.217, 3.561, 7.165], [-3.103, 3.582, 7.18], [-1.544, 0.907, 7.191], [1.551, 2.682, 7.686], [-0.015, 5.415, 7.738], [-4.651, 2.661, 7.771], [3.122, 5.364, 7.788], [-1.562, 2.696, 7.814], [-3.094, 5.38, 7.81], [-0.007, 0.012, 7.85], [1.517, 2.66, 9.52], [-0.064, 5.449, 9.586], [-4.655, 2.577, 9.635], [3.158, 5.33, 9.661], [-3.07, 5.409, 9.682], [-1.531, 2.741, 9.718], [0.011, 0.071, 9.781], [0.046, 3.652, 10.164], [-6.133, 3.616, 10.265], [3.038, 3.515, 10.309], [1.586, 6.176, 10.337], [-1.562, 6.322, 10.412], [-1.589, 0.943, 10.413], [-3.153, 3.556, 10.377], [-4.646, 4.388, 11.806], [1.22, 4.498, 11.825], [-2.594, 1.542, 12.36], [-1.674, 6.57, 12.702], [-1.072, 3.809, 13.613], [-5.328, 2.363, 13.703], [3.334, 4.039, 13.713], [0.79, 1.864, 14.174], [-3.484, 4.206, 15.008], [1.019, 5.305, 15.042], [-6.283, 2.749, 16.838], [-3.502, 1.796, 16.801], [-0.86, 2.762, 16.856], [4.281, 4.846, 16.398], [-1.405, 5.647, 16.775], [1.984, 2.856, 16.672], [1.147, 5.183, 18.208], [-3.598, 4.385, 18.198], [-1.075, 3.895, 19.759], [-1.645, 6.831, 19.727], [1.063, 2.061, 19.813], [-2.369, 1.389, 19.722], [-5.191, 2.374, 19.76], [3.306, 4.002, 19.839], [1.061, 5.239, 21.289], [-3.565, 4.29, 21.289], [-6.347, 2.764, 22.804], [-3.53, 1.789, 22.853], [-0.857, 2.704, 22.795], [4.218, 4.796, 22.769], [-1.418, 5.637, 22.821], [1.962, 2.839, 22.788], [1.078, 5.18, 24.354], [-3.584, 4.336, 24.36]]}, "structure_relaxed_in_r2scan": {"lattice_angstrom": [[6.212, 5.38, 0.0], [-7.765, 2.69, 0.0], [0.819, 1.193, 41.431]], "species": ["Si", "Si", "Si", "Lu", "Lu", "Lu", "Lu", "Lu", "Al", "Lu", "Lu", "Si", "Si", "Si", "Lu", "Al", "Al", "Al", "Al", "Al", "Al", "N", "N", "N", "N", "N", "N", "N", "Al", "Al", "Al", "Al", "Al", "Al", "Al", "N", "N", "N", "N", "N", "N", "N", "Al", "Al", "Al", "Al", "Al", "Al", "Al", "N", "N", "N", "N", "N", "N", "N", "Al", "Al", "Al", "Al", "Al", "Al", "Al", "N", "N", "N", "N", "N", "N", "N", "Al", "Al", "Al", "Al", "Al", "Al", "Al", "N", "N", "N", "N", "N", "N", "N", "Al", "Al", "Al", "Al", "Al", "Al", "Al", "N", "N", "N", "N", "N", "N", "N", "Al", "Al", "Al", "Al", "Al", "Al", "Al", "N", "N", "N", "N", "N", "N", "N", "Al", "Al", "Al", "Al", "Al", "Al", "Al", "N", "N", "N", "N", "N", "N", "N", "Al", "Al", "Al", "Al", "Al", "Al", "Al", "N", "N", "N", "N", "N", "N", "N", "Lu", "Lu", "Lu", "Lu", "Si", "Si", "Si", "Lu", "Lu", "Lu", "Lu", "Si", "Lu", "Lu", "Si", "Si", "Lu", "Lu", "Si", "Lu", "Lu", "Lu", "Si", "Si", "Lu", "Lu", "Lu", "Si", "Lu", "Lu", "Si", "Si", "Lu", "Lu"], "cartesian_positions_angstrom": [[0.236, 6.505, -15.61], [-1.89, 2.648, -15.529], [2.486, 2.74, -15.478], [3.019, 5.524, -15.608], [0.265, 0.849, -15.615], [-2.463, 5.566, -15.618], [0.215, 4.108, -13.901], [-4.417, 2.972, -13.842], [-1.23, 7.05, -13.126], [-1.585, 1.313, -12.818], [3.396, 3.468, -12.751], [2.066, 5.838, -12.687], [1.132, 1.613, -12.706], [-2.231, 4.338, -12.439], [-0.025, 5.407, -10.674], [-7.77, 2.693, -10.383], [3.091, 5.408, -10.338], [1.484, 2.558, -10.3], [-4.614, 2.684, -10.161], [-3.038, 5.339, -10.19], [-1.599, 2.79, -10.176], [3.082, 3.543, -9.852], [-1.555, 0.946, -9.79], [0.019, 3.495, -9.644], [-6.199, 3.508, -9.63], [1.639, 6.315, -9.601], [-1.641, 6.37, -9.589], [-3.138, 3.597, -9.524], [-1.55, 0.9, -7.809], [3.105, 3.575, -7.82], [0.008, 3.588, -7.765], [1.549, 6.269, -7.746], [-1.554, 6.297, -7.742], [-6.217, 3.566, -7.738], [-3.121, 3.582, -7.66], [3.121, 5.361, -7.214], [1.57, 2.689, -7.196], [-1.546, 2.677, -7.173], [-3.12, 5.393, -7.167], [-0.006, 5.375, -7.165], [-0.017, 0.021, -7.16], [-4.674, 2.676, -7.128], [-4.666, 2.683, -5.246], [-3.112, 5.391, -5.267], [-1.547, 2.682, -5.269], [-0.001, 5.375, -5.271], [-0.008, 0.008, -5.268], [1.56, 2.69, -5.282], [3.112, 5.371, -5.29], [-6.216, 3.59, -4.676], [3.102, 3.588, -4.678], [-3.103, 3.59, -4.684], [-1.552, 6.279, -4.681], [-1.561, 0.895, -4.677], [0.004, 3.581, -4.682], [1.558, 6.265, -4.68], [-6.212, 3.586, -2.781], [3.106, 3.586, -2.781], [-3.106, 3.586, -2.781], [-1.553, 6.276, -2.781], [-1.553, 0.897, -2.781], [0.0, 3.586, -2.781], [1.553, 6.276, -2.781], [-4.659, 2.69, -2.193], [-3.106, 5.38, -2.193], [-1.553, 2.69, -2.193], [0.0, 5.38, -2.193], [0.0, 0.0, -2.193], [1.553, 2.69, -2.193], [3.106, 5.38, -2.193], [-4.659, 2.69, -0.294], [-3.106, 5.38, -0.294], [-1.553, 2.69, -0.294], [0.0, 5.38, -0.294], [0.0, 0.0, -0.294], [1.553, 2.69, -0.294], [3.106, 5.38, -0.294], [-6.212, 3.586, 0.294], [3.106, 3.586, 0.294], [-3.106, 3.586, 0.294], [-1.553, 6.276, 0.294], [-1.553, 0.897, 0.294], [0.0, 3.586, 0.294], [1.553, 6.276, 0.294], [-6.212, 3.586, 2.193], [3.106, 3.586, 2.193], [-3.106, 3.586, 2.193], [-1.553, 6.276, 2.193], [-1.553, 0.897, 2.193], [0.0, 3.586, 2.193], [1.553, 6.276, 2.193], [-4.659, 2.69, 2.781], [-3.106, 5.38, 2.781], [-1.553, 2.69, 2.781], [0.0, 5.38, 2.781], [0.0, 0.0, 2.781], [1.553, 2.69, 2.781], [3.106, 5.38, 2.781], [-4.656, 2.69, 4.684], [-3.104, 5.378, 4.678], [-1.555, 2.691, 4.683], [-0.002, 5.383, 4.683], [-0.003, 0.006, 4.676], [1.551, 2.689, 4.694], [3.115, 5.38, 4.679], [-6.215, 3.574, 5.268], [3.116, 3.589, 5.26], [-3.104, 3.589, 5.28], [-1.56, 6.288, 5.266], [-1.548, 0.902, 5.286], [-0.01, 3.591, 5.265], [1.562, 6.271, 5.258], [1.57, 6.26, 7.151], [3.119, 3.584, 7.156], [-0.022, 3.597, 7.17], [-1.568, 6.316, 7.162], [-6.215, 3.563, 7.174], [-3.1, 3.585, 7.189], [-1.542, 0.91, 7.201], [1.551, 2.687, 7.663], [-0.018, 5.415, 7.714], [-4.649, 2.661, 7.742], [3.123, 5.367, 7.768], [-1.559, 2.697, 7.801], [-3.093, 5.387, 7.782], [-0.006, 0.015, 7.831], [1.52, 2.668, 9.518], [-0.069, 5.444, 9.581], [-4.652, 2.578, 9.626], [3.155, 5.343, 9.671], [-3.073, 5.422, 9.676], [-1.538, 2.742, 9.745], [0.011, 0.075, 9.804], [0.053, 3.653, 10.141], [-6.125, 3.622, 10.221], [3.035, 3.52, 10.271], [1.567, 6.175, 10.275], [-1.559, 6.324, 10.393], [-1.592, 0.947, 10.405], [-3.158, 3.585, 10.314], [-4.63, 4.361, 11.781], [1.235, 4.521, 11.821], [-2.473, 1.466, 12.491], [-1.626, 6.521, 12.714], [-1.037, 3.777, 13.579], [-5.28, 2.304, 13.633], [3.359, 4.005, 13.674], [0.825, 1.822, 14.147], [-3.487, 4.167, 15.022], [1.022, 5.253, 15.068], [-6.295, 2.69, 16.824], [-3.532, 1.748, 16.805], [-0.861, 2.701, 16.833], [4.274, 4.783, 16.436], [-1.406, 5.572, 16.764], [1.996, 2.807, 16.666], [1.16, 5.127, 18.223], [-3.59, 4.358, 18.21], [-1.076, 3.858, 19.748], [-1.644, 6.792, 19.771], [1.05, 2.004, 19.83], [-2.345, 1.339, 19.76], [-5.165, 2.314, 19.728], [3.295, 3.94, 19.865], [1.077, 5.214, 21.307], [-3.558, 4.226, 21.312], [-6.351, 2.728, 22.85], [-3.542, 1.751, 22.903], [-0.844, 2.663, 22.831], [4.239, 4.758, 22.806], [-1.416, 5.595, 22.847], [1.984, 2.815, 22.795], [1.092, 5.139, 24.393], [-3.587, 4.31, 24.408]]}}], "notes_on_the_results": {"notes": ["in its cell the two crystals have mixed, so the interface isn't abrupt: the barrier there is that of the mixed layer found, and not of the contact's own crystal and face, and the interface energy includes the heat of that reaction, as far as this thin cell and short search let it go"]}, "run_times": ["structure search with the learned potential PET-MAD (174 atoms): 714 s on 16 vCPUs (AMD EPYC).", "r²SCAN relaxation in our DFT code (174 atoms): 782 s on 16 vCPUs (Intel Xeon).", "r²SCAN single point in our DFT code (174 atoms): 622 s on 16 vCPUs (Intel Xeon)."]}